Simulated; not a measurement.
{"formula": "Ca8As5I", "space_group": "I-4", "property": "Bader charges", "method": {"name": "r²SCAN+rVV10, with Bader's analysis of the density", "program": "our DFT code", "known_error": "In our tests on over 100 crystals, our DFT code's and VASP's mean charges of an element differed by 0.01 e in the median, and by about 0.3 e at most, in perchlorates, where our DFT code's match a calculation with all the electrons."}, "notes": ["A Bader charge is not an oxidation state: in a salt it's usually smaller, and in an alloy it also counts how the atoms share the space.", "Our own script averages the atoms' charges, and gives any maximum of the density on a bond between two like atoms of a non-metal or metalloid to those atoms.", "The values leave out spin–orbit coupling.", "The remaining notes are on the crystal's structure and ground state.", "The gap in r²SCAN+rVV10 is typically 20 to 30% too narrow, by our tests."], "values": {"mean_charges_e": {"Ca": 1.4, "As": -2.05, "I": -0.92}, "mean_basin_volumes_Å3": {"Ca": 14.7, "As": 41.0, "I": 42.2}}, "structure": {"cell": {"a": 9.034, "c": 8.933}, "sites": [["Ca", "8g", 0.0697, 0.3086, 0.9298], ["Ca", "8g", 0.0771, 0.1615, 0.3079], ["As", "2a", 0, 0, 0], ["As", "8g", 0.1342, 0.2479, 0.6191], ["I", "2c", 0, 0.5, 0.25]], "relaxed_in": "r²SCAN+rVV10", "starting_structure": "a calculated one from the Alexandria database"}, "ground_state": {"method": "r²SCAN+rVV10", "program": "our DFT code", "energy_above_hull_meV_per_atom": 2, "magnetic_order": "none"}, "run_times": {"this_property": ["Our DFT code, r²SCAN+rVV10 single point with Bader charges (14 atoms, 96 k-points): 73 s on 4 vCPUs (Intel Xeon)."]}}